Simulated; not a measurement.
{"material": "amorphous SiO₂/largely crystalline HfO₂ with an oxide layer of 50% Lu and 50% Nb", "family": "dipole layers between amorphous silica and largely crystalline hafnia", "design": {"dopant": "Nb", "codopant": "Lu", "share": 50}, "added_cations_1e14_per_cm2": {"Lu": 3.63, "Nb": 3.63}, "method": "Learned potentials made this structure. NEP89 quenched the two films, and PET-MAD relaxed them, and then, with every mass set to 25 u, melted the middle of the stack at 5000 K, held it at 3200 K for 4.5 ps, cooled it to 1400 K in 9 ps and then to 100 K, and relaxed it. r²SCAN at 500 eV (PAW, Γ point, dipole correction) then relaxed it for up to 12 steps, towards 0.12 eV/Å. Atoms tagged 0 stayed where the potentials put them, and those tagged 2 moved as one body. The undoped stacks' and crystalline oxides' values were calculated beforehand in the DFT code, with the same PAW files. A threshold shift is the vacuum step of a blank, which is the same stack with a layer of HfO₂, less this stack's.", "check_against_measurements": "This method missed its check: for six elements, differences between mean shifts were 0.32 V off, where 0.25 was allowed and predicting no change gives 0.44. That supports a large change's direction, and not its size. The other quantities are unchecked. No measured shift was compared for Lu. No measured shift was compared for Nb.", "limits": "There is no silicon channel, gate metal or fixed charge, and the layer was put at the interface by hand. The potentials have no explicit long-range electrostatics. PET-MAD's energies favour large dipoles more than r²SCAN's do, so it probably exaggerates differences between layers. The slab's free faces can set its gap. The melt's height is fixed by an assumed volume for each oxide, which the added thickness mostly repeats.", "note": "This is one small glass. Its step scatters from glass to glass by 0.6 to 1.2 V, depending on the layer, so only the mean of many is a prediction. A state's shares are as the DFT code divides it among the atoms, and another division would give other shares.", "zero_of_the_shifts": "The blank only adds HfO₂ to HfO₂, which should shift nothing, yet its vacuum step lies 0.26 ± 0.05 V from that of the stack with no layer, for an unknown cause. So the zero of these shifts is unsure by about that much, and those from the blank were mostly more negative than the measured ones.", "threshold_shift_of_all_cells_V": {"mean": 0.104, "standard_error": 0.074, "cells": 128, "mean_from_the_stack_with_no_layer": 0.369}, "r2SCAN": {"vacuum_step_hafnia_less_silica_eV": -0.995, "slab_gap_eV": 3.151, "highest_filled_state_shares": {"O": 0.94, "Si": 0.0, "Hf": 0.04, "Lu": 0.01, "Nb": 0.01}, "lowest_empty_state_shares": {"O": 0.3, "Si": 0.02, "Hf": 0.0, "Lu": 0.01, "Nb": 0.66}, "threshold_shift_V": -1.391, "largest_force_left_eV_per_angstrom": 0.879, "dopants": {"Lu": {"effective_coordination_number": 5.79, "oxygen_bond_angstrom": 2.239, "share_of_its_oxygens_on_Si": 0.43, "share_of_its_oxygens_on_Hf": 0.39}, "Nb": {"effective_coordination_number": 4.15, "oxygen_bond_angstrom": 1.891, "share_of_its_oxygens_on_Si": 0.31, "share_of_its_oxygens_on_Hf": 0.31}}, "Si_O_Si_bridges": 41, "oxygens_on_one_Si": 14, "O_O_bonds": 0}, "structure_from_the_learned_potentials": {"cell_angstrom": [10.5, 10.5, 30.0], "elements": "O Si Si Si O O O Si O O O Si Si O Si O Si Si Si O Si O O Si O O O Si Si O O O O O Si O O Si O O Si O O O O Si O O Si O O O O Si O Si O O O Si Si O O Si O O O O O O O O Hf O O Hf O O O O Hf O O Hf Hf O Hf O O O Hf O Hf O O O O O Hf O Hf O O O Hf O O Hf O O Hf Hf O O Hf O O O O Hf Hf O O O O Hf O Hf O O Hf O O O Hf O O O Hf O Hf O O Hf Lu O O Lu O O O O O Nb O Nb O O O Lu O Lu O Nb O O O Nb", "tags": "111000111110010001101110010110011100010110000011001010110000011100100001212122111212211222111112212121112212111121222211221111222212112222221121111111111111111111111111", "positions_angstrom": [[5.026, 5.229, 12.576], [4.498, 5.679, 11.092], [6.758, 6.855, 9.396], [1.159, 3.825, 6.271], [6.919, 7.622, 6.287], [6.469, 1.469, 6.508], [9.909, 4.236, 10.21], [8.302, 4.288, 10.616], [9.272, 9.304, 13.435], [8.043, 0.317, 11.418], [4.524, 9.024, 11.104], [8.874, 3.632, 6.596], [10.361, 4.846, 8.772], [2.917, 4.192, 13.831], [3.841, 4.795, 6.075], [1.033, 4.197, 7.858], [7.846, 0.888, 7.185], [7.308, 1.175, 10.243], [4.369, 10.446, 10.323], [4.77, 3.497, 5.676], [2.86, 3.444, 17.415], [0.812, 0.357, 11.198], [2.609, 6.835, 14.932], [8.081, 8.376, 7.17], [1.217, 0.791, 8.508], [10.097, 7.118, 15.021], [1.856, 8.238, 7.688], [9.078, 8.404, 14.826], [0.999, 10.107, 9.751], [8.982, 2.022, 6.89], [10.392, 9.069, 9.14], [5.749, 6.678, 10.703], [2.448, 9.221, 12.663], [7.612, 8.134, 11.811], [2.26, 1.358, 7.405], [3.602, 4.779, 7.674], [3.718, 9.927, 8.898], [7.938, 9.554, 12.488], [2.317, 4.683, 5.482], [7.644, 2.784, 10.404], [9.823, 5.61, 15.661], [7.567, 8.204, 8.73], [1.594, 2.268, 6.256], [10.159, 4.002, 5.645], [4.715, 6.122, 5.753], [6.066, 3.047, 6.559], [3.224, 6.726, 11.396], [5.702, 0.847, 10.249], [0.318, 7.854, 8.164], [0.245, 6.421, 8.938], [2.012, 8.846, 10.23], [8.157, 9.908, 6.629], [4.82, 5.534, 15.827], [4.162, 3.597, 8.616], [8.105, 4.64, 12.194], [3.045, 8.363, 11.387], [7.372, 3.883, 6.034], [3.384, 2.216, 8.217], [7.768, 0.681, 8.771], [3.17, 9.232, 7.522], [5.41, 7.195, 6.763], [4.187, 4.382, 10.105], [7.718, 5.589, 9.775], [2.114, 0.299, 12.251], [5.585, 6.609, 8.278], [2.811, 0.039, 6.628], [3.311, 0.81, 11.221], [9.612, 7.793, 7.043], [8.996, 4.578, 7.919], [4.389, 8.449, 6.831], [5.712, 3.369, 8.131], [2.058, 1.197, 13.601], [4.175, 10.484, 24.089], [4.32, 8.79, 20.143], [5.648, 10.485, 22.704], [3.2, 0.047, 20.258], [2.883, 8.741, 24.461], [8.168, 6.983, 22.51], [1.809, 0.197, 18.751], [7.366, 8.737, 20.96], [0.271, 1.664, 19.203], [8.171, 3.484, 22.511], [7.578, 7.769, 14.683], [4.175, 3.484, 24.092], [6.759, 5.237, 22.996], [9.919, 3.535, 19.033], [0.23, 5.418, 19.133], [5.642, 6.985, 22.702], [0.076, 1.734, 24.512], [0.076, 8.735, 24.514], [5.851, 1.727, 18.85], [9.376, 5.308, 20.616], [8.342, 3.521, 20.384], [6.933, 1.742, 20.795], [1.696, 5.17, 20.769], [2.922, 10.485, 22.503], [5.323, 8.733, 24.517], [1.789, 8.757, 20.698], [9.427, 3.484, 24.092], [6.909, 5.284, 20.818], [1.509, 5.238, 22.99], [1.728, 1.73, 20.873], [9.42, 1.759, 20.682], [4.214, 5.133, 20.434], [1.512, 1.736, 22.989], [0.391, 6.987, 22.699], [6.774, 1.605, 17.044], [6.762, 1.734, 22.997], [4.29, 1.78, 20.384], [9.859, 10.119, 19.461], [5.579, 8.755, 18.316], [8.105, 6.949, 20.372], [5.647, 3.485, 22.705], [4.327, 3.341, 18.204], [1.512, 8.737, 22.987], [0.396, 10.486, 22.698], [0.074, 5.236, 24.514], [5.321, 5.236, 24.518], [6.956, 3.482, 18.914], [3.074, 3.433, 20.424], [9.425, 6.985, 24.092], [8.173, 10.478, 22.511], [4.294, 6.867, 18.525], [4.379, 10.398, 14.958], [1.799, 6.88, 18.832], [8.175, 0.064, 20.46], [2.92, 3.487, 22.508], [9.43, 10.482, 24.091], [8.134, 5.237, 24.465], [8.136, 1.737, 24.466], [0.749, 8.784, 18.9], [2.88, 5.24, 24.461], [6.716, 10.009, 13.525], [4.372, 0.182, 18.312], [6.761, 8.735, 22.995], [2.916, 6.994, 22.506], [0.395, 3.487, 22.699], [2.884, 1.737, 24.46], [4.172, 6.986, 24.09], [5.324, 1.734, 24.518], [3.201, 6.95, 20.329], [10.069, 5.696, 17.245], [8.134, 8.734, 24.468], [2.902, 6.989, 16.962], [8.988, 3.474, 13.835], [2.499, 4.961, 17.061], [6.626, 9.534, 16.536], [5.702, 5.22, 18.903], [9.214, 9.473, 16.039], [9.65, 1.328, 17.487], [6.843, 7.148, 18.778], [1.75, 8.712, 17.089], [1.889, 3.116, 18.731], [1.617, 3.028, 14.278], [0.272, 4.288, 15.142], [5.709, 9.159, 14.908], [2.508, 2.332, 16.249], [0.378, 3.037, 12.968], [9.83, 7.392, 19.371], [7.02, 6.526, 12.997], [8.556, 1.677, 14.853], [3.057, 10.445, 16.639], [8.419, 5.121, 14.98], [4.028, 5.879, 14.289], [4.366, 8.456, 16.635], [5.13, 7.5, 13.905], [6.809, 10.364, 19.015], [8.291, 0.717, 16.388]]}, "structure_after_r2SCAN": {"cell_angstrom": [10.5, 10.5, 30.0], "elements": "O Si Si Si O O O Si O O O Si Si O Si O Si Si Si O Si O O Si O O O Si Si O O O O O Si O O Si O O Si O O O O Si O O Si O O O O Si O Si O O O Si Si O O Si O O O O O O O O Hf O O Hf O O O O Hf O O Hf Hf O Hf O O O Hf O Hf O O O O O Hf O Hf O O O Hf O O Hf O O Hf Hf O O Hf O O O O Hf Hf O O O O Hf O Hf O O Hf O O O Hf O O O Hf O Hf O O Hf Lu O O Lu O O O O O Nb O Nb O O O Lu O Lu O Nb O O O Nb", "tags": "111000111110010001101110010110011100010110000011001010110000011100100001212122111212211222111112212121112212111121222211221111222212112222221121111111111111111111111111", "positions_angstrom": [[4.934, 5.162, 12.531], [4.468, 5.674, 11.053], [6.753, 6.875, 9.38], [1.159, 3.825, 6.271], [6.919, 7.622, 6.287], [6.469, 1.469, 6.508], [9.88, 4.246, 10.198], [8.248, 4.313, 10.492], [8.98, 9.59, 13.565], [8.027, 0.381, 11.366], [4.479, 9.045, 11.113], [8.874, 3.632, 6.596], [10.361, 4.846, 8.772], [2.5, 4.324, 13.386], [3.841, 4.795, 6.075], [1.033, 4.197, 7.858], [7.846, 0.888, 7.185], [7.267, 1.208, 10.202], [4.334, 10.468, 10.326], [4.77, 3.497, 5.676], [2.049, 3.832, 16.896], [0.746, 0.361, 11.154], [2.378, 6.993, 14.325], [8.081, 8.376, 7.17], [1.217, 0.791, 8.508], [9.768, 7.269, 14.758], [1.856, 8.238, 7.688], [8.75, 8.592, 14.863], [0.98, 10.114, 9.725], [8.982, 2.022, 6.89], [10.392, 9.069, 9.14], [5.748, 6.663, 10.703], [2.367, 9.242, 12.628], [7.695, 8.161, 11.754], [2.26, 1.358, 7.405], [3.602, 4.779, 7.674], [3.718, 9.927, 8.898], [7.821, 9.618, 12.401], [2.317, 4.683, 5.482], [7.591, 2.814, 10.306], [9.338, 5.744, 15.227], [7.567, 8.204, 8.73], [1.594, 2.268, 6.256], [10.159, 4.002, 5.645], [4.715, 6.122, 5.753], [6.066, 3.047, 6.559], [3.203, 6.736, 11.328], [5.66, 0.878, 10.228], [0.318, 7.854, 8.164], [0.245, 6.421, 8.938], [1.999, 8.865, 10.205], [8.157, 9.908, 6.629], [4.497, 5.596, 15.698], [4.162, 3.597, 8.616], [7.912, 4.706, 12.012], [3.003, 8.373, 11.371], [7.372, 3.883, 6.034], [3.384, 2.216, 8.217], [7.768, 0.681, 8.771], [3.17, 9.232, 7.522], [5.41, 7.195, 6.763], [4.167, 4.37, 10.09], [7.708, 5.608, 9.644], [2.028, 0.316, 12.204], [5.585, 6.609, 8.278], [2.811, 0.039, 6.628], [3.252, 0.828, 11.209], [9.612, 7.793, 7.043], [8.996, 4.578, 7.919], [4.389, 8.449, 6.831], [5.712, 3.369, 8.131], [1.83, 1.217, 13.546], [3.216, 10.875, 23.453], [3.447, 9.192, 19.566], [4.689, 10.876, 22.068], [2.182, 0.348, 19.592], [1.924, 9.132, 23.826], [7.209, 7.374, 21.874], [0.841, 0.558, 18.052], [6.382, 9.124, 20.287], [-0.632, 2.034, 18.696], [7.212, 3.875, 21.875], [7.271, 7.961, 14.614], [3.217, 3.875, 23.456], [5.801, 5.628, 22.36], [9.066, 3.908, 18.588], [-0.65, 5.814, 18.692], [4.684, 7.376, 22.066], [-0.882, 2.125, 23.876], [-0.883, 9.126, 23.879], [4.916, 2.112, 18.335], [8.434, 5.703, 20.101], [7.416, 3.909, 19.787], [5.991, 2.113, 20.183], [0.803, 5.634, 20.183], [1.963, 10.876, 21.868], [4.364, 9.124, 23.881], [0.889, 9.122, 19.992], [8.469, 3.875, 23.456], [5.974, 5.668, 20.169], [0.55, 5.63, 22.354], [0.804, 2.101, 20.243], [8.479, 2.128, 20.147], [3.273, 5.512, 19.714], [0.554, 2.127, 22.353], [-0.567, 7.378, 22.063], [5.767, 1.992, 16.413], [5.804, 2.125, 22.361], [3.342, 2.1, 19.779], [9.032, 10.47, 18.992], [4.735, 9.116, 17.844], [7.184, 7.324, 19.749], [4.689, 3.876, 22.069], [3.479, 3.646, 17.677], [0.553, 9.128, 22.352], [-0.562, 10.877, 22.063], [-0.885, 5.627, 23.879], [4.362, 5.627, 23.882], [6.064, 3.831, 18.286], [2.227, 3.808, 19.827], [8.466, 7.376, 23.456], [7.215, 10.869, 21.876], [3.38, 7.322, 17.955], [4.072, 10.601, 14.331], [0.858, 7.303, 18.079], [7.307, 0.439, 19.855], [1.961, 3.878, 21.872], [8.471, 10.873, 23.455], [7.175, 5.628, 23.83], [7.178, 2.128, 23.831], [-0.336, 9.194, 17.886], [1.921, 5.632, 23.825], [6.392, 9.99, 13.139], [3.51, 0.514, 17.674], [5.802, 9.126, 22.359], [1.957, 7.385, 21.87], [-0.564, 3.878, 22.064], [1.925, 2.128, 23.825], [3.214, 7.377, 23.454], [4.365, 2.125, 23.882], [2.201, 7.395, 19.683], [9.312, 5.783, 16.797], [7.175, 9.125, 23.832], [2.144, 7.4, 16.325], [8.548, 3.444, 13.584], [1.876, 5.306, 16.328], [6.098, 9.769, 16.09], [4.804, 5.591, 18.133], [8.929, 9.481, 16.235], [8.54, 1.706, 17.126], [5.965, 7.502, 18.122], [1.141, 9.145, 16.281], [1.002, 3.614, 18.141], [1.199, 3.174, 13.91], [-0.202, 4.471, 14.676], [5.258, 9.241, 14.45], [1.814, 2.613, 15.796], [-0.106, 2.818, 12.723], [8.915, 7.751, 18.749], [6.896, 6.585, 12.93], [7.698, 1.723, 14.491], [2.469, 10.788, 15.778], [7.945, 5.282, 14.527], [3.777, 5.838, 14.081], [3.777, 8.744, 16.025], [4.893, 7.469, 13.64], [6.013, 10.807, 18.335], [7.222, 0.98, 16.07]]}, "run_times": ["melt and quench of 2 cells with the learned potential PET-MAD, 64 runs (168 atoms): 2,389 to 7,216 s each on 4 vCPUs (AMD EPYC, Intel Xeon).", "r²SCAN relaxation, 128 runs (168 atoms): 129 to 948 s each on 16 vCPUs (AMD EPYC, Intel Xeon).", "HSE06 single point, 4 runs (168 atoms): 418 to 875 s each on 16 vCPUs (AMD EPYC, Intel Xeon)."]}